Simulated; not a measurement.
{"molecule": "Se(NHMe)(NEtMe)", "what": "The cross section and rate for the ionisation of (ethylmethylamido)(methylamido)selenium by electrons, with its polarisability, in the gas", "formula": "C4H12N2Se", "ligands": {"NHMe": "methylamido", "NEtMe": "ethylmethylamido"}, "about": "Each species is calculated as one molecule in vacuum, in its lowest form found. Molecules are chosen to fill series, and some have never been made.", "series": ["The ions of M(NHMe)(NEtMe), in the gas", "The ions of Se(NEtMe)X, in the gas", "The ions of Se(NHMe)X, in the gas", "The ions of Se(NHMe)₂₋ₙ(NEtMe)ₙ, in the gas"], "method": {"structure": "The lowest form found of the neutral, a singlet, from starts that the learned potential OrbMol-v2 proposed. It was relaxed in ωB97X-D3(BJ), in PySCF.", "cross_section": "The binary-encounter-Bethe (BEB) model of Kim and Rudd (Phys. Rev. A 50, 3954), a formula with no fitted constant, on the binding and kinetic energies of Hartree–Fock orbitals from PySCF 2.15.1. Those are in def2-TZVP. The level with the largest share (52%) of the orbital that ωB97X-D3(BJ)'s ion lacks is moved to ωB97M-V's vertical ionisation energy, as is any that lies above that, and the others keep Hartree–Fock's energies, which are often too deep. The rates depend strongly on those levels, so they're rougher than the peak. It's the total over all the ions that a collision gives, but leaves out excitation followed by autoionisation. Orbitals of like energies are listed together. Atoms beyond Ne have that basis uncontracted, and SBKJC core potentials, after Huo and Kim (Chem. Phys. Lett. 319, 576). Ionisation from those cores is left out.", "on_G₀W₀'s_levels": "The same sum, on ωB97X-D3(BJ)'s orbitals in that basis, with their binding energies from PySCF's G₀W₀ (density-fitted, by analytic continuation), and with no level moved. Each estimates a band of the photoelectron spectrum, without spin–orbit coupling, though beyond about 20 eV a real band often breaks up into satellites. Levels that DFT puts deeper than 40 eV only keep DFT's energies, and are marked so. A level's make-up is Löwdin's, in the free atoms' orbitals.", "dipole_and_polarisability": "ωB97M-V without its VV10 term, in PySCF, with all electrons in x2c-TZVPPall and diffuse functions. The polarisability is the electronic part alone, from the dipole in small static fields."}, "checks_against_measurements": ["On 13 measured peak cross sections of main-group molecules (etchants, CO2 and halides of Si, Ga, Ge and Sn), BEB on Hartree–Fock's levels is off by a mean of 1.54 Å² (20.6%), and it misses the limits that were set beforehand (20% in values, 50% in their differences, and 85% of those with the right sign). Its mean signed error is -9.8%, and its largest is 3.71 Å². Its differences between related molecules are 38% off, and 10 of the 11 that are clearly not zero have the right sign. On those 13, BEB on G₀W₀'s levels is off by 22.7%, and misses the limits too. On 7 more (alcohols, oxides of nitrogen and C2H2), which are too few to judge, the two are off by 12.5% and 20.6%, or 16.1% and 19.5% with a rough value for SiMe4.", "The rates, and the cross sections away from the peak, aren't checked.", "On 240 measured photoelectron bands up to 20 eV, of 50 small closed-shell molecules with no metal (matched in order), G₀W₀ is off by a mean of 0.24 eV (1.6%) and at most 1.0 eV, which passes the limit of 3% that was set beforehand. On 58 measured first bands of closed shells, many with heavy atoms, G₀W₀ is off by a mean of 0.15 eV (1.3%) and at most 0.5 eV, which passes the limit of 3% that was set beforehand. Radicals' aren't checked.", "On 16 measured polarisabilities (of hydrides, halides, three metallocenes and OsO4), ωB97M-V is off by a mean of 0.31 Å³ (3.6%), which passes the limit of 6% that was set beforehand, as do its trends. It had no case like this one, so this counts as unchecked."], "vertical_ionisation_energy_eV": {"ωB97M-V": 8.22, "PBE0-D3(BJ)": 7.97, "r²SCAN-D4": 7.78, "B2GP-PLYP-D3(BJ)": 8.25, "CCSD(T)": 8.28}, "Hartree–Fock_orbitals_[binding_eV,kinetic_eV,electrons]": [[8.9, 20.9, 2], [9.7, 43.4, 2, "moved to the ionisation energy"], [10.9, 42.3, 2], [12.1, 29.0, 2], [13.6, 32.6, 4], [13.8, 31.5, 2], [14.4, 29.8, 2], [15.4, 29.2, 4], [16.1, 27.4, 2], [16.6, 32.6, 2], [17.1, 30.8, 2], [17.3, 27.6, 2], [18.0, 29.9, 2], [21.1, 33.9, 2], [23.4, 33.0, 2], [24.3, 38.4, 2], [25.7, 28.6, 2], [27.5, 36.4, 2], [32.0, 47.1, 2], [33.3, 42.1, 2], [305.9, 436.0, 8], [423.5, 601.9, 4]], "BEB_cross_section_Å²": {"10 eV": 0.563, "12 eV": 1.45, "15 eV": 3.23, "20 eV": 7.27, "30 eV": 13.4, "50 eV": 18.4, "70 eV": 19.5, "100 eV": 18.9, "200 eV": 14.9, "500 eV": 8.67, "1000 eV": 5.24}, "its_peak": {"eV": 73, "Å²": 19.5}, "BEB_rate_coefficient_for_Maxwellian_electrons_m³_per_s": {"kT = 2 eV": {"value": 7.6e-16, "with_the_methods'_highest_and_lowest_ionisation_energies": [7.4e-16, 8.7e-16]}, "kT = 3 eV": {"value": 5e-15, "with_the_methods'_highest_and_lowest_ionisation_energies": [4.9e-15, 5.4e-15]}, "kT = 5 eV": {"value": 2.8e-14, "with_the_methods'_highest_and_lowest_ionisation_energies": [2.8e-14, 3e-14]}, "kT = 10 eV": {"value": 1.4e-13, "with_the_methods'_highest_and_lowest_ionisation_energies": [1.4e-13, 1.4e-13]}}, "on_G₀W₀'s_levels": {"G₀W₀_levels_[binding_eV,kinetic_eV,electrons,make-up]": [[8.4, 28.6, 2, "63% Se 4p, 25% N 2p"], [8.7, 37.6, 2, "54% N 2p, 29% Se 4p"], [9.8, 44.1, 2, "67% N 2p"], [11.5, 29.4, 2, "36% Se 4p, 21% N 2p"], [12.7, 33.2, 4, "56% C 2p, 30% H 1s"], [13.1, 31.8, 2, "44% C 2p, 32% H 1s"], [13.6, 30.5, 2, "49% C 2p, 35% H 1s"], [14.4, 29.8, 4, "52% C 2p, 29% H 1s"], [15.0, 27.0, 2, "55% C 2p, 28% H 1s"], [15.4, 34.0, 2, "44% C 2p, 29% N 2p"], [15.8, 29.4, 4, "46% C 2p, 22% N 2p"], [16.5, 30.7, 2, "34% N 2p, 34% C 2p"], [18.9, 35.5, 2, "26% H 1s, 22% C 2p"], [20.9, 35.2, 2, "28% H 1s, 25% C 2s"], [21.6, 39.6, 2, "36% C 2s, 32% H 1s"], [22.8, 28.1, 2, "31% Se 4s, 25% C 2s"], [24.1, 37.2, 2, "53% C 2s, 25% H 1s"], [27.4, 47.9, 2, "49% N 2s"], [28.2, 41.5, 2, "44% N 2s"], [279.9, 435.5, 8, "99% C 1s", "DFT's"], [392.3, 601.4, 4, "100% N 1s", "DFT's"]], "BEB_cross_section_Å²": {"10 eV": 0.605, "12 eV": 1.65, "15 eV": 3.85, "20 eV": 8.6, "30 eV": 15.4, "50 eV": 20.7, "70 eV": 21.7, "100 eV": 20.9, "200 eV": 16.3, "500 eV": 9.45, "1000 eV": 5.7}, "its_peak": {"eV": 70, "Å²": 21.7}, "BEB_rate_coefficient_for_Maxwellian_electrons_m³_per_s": {"kT = 2 eV": 8.7e-16, "kT = 3 eV": 5.8e-15, "kT = 5 eV": 3.3e-14, "kT = 10 eV": 1.6e-13}, "agreement": "Its first level, at 8.39 eV, is 2% above ωB97M-V's vertical ionisation energy. Its peak is 11% above that on Hartree–Fock's levels, and its rate at kT = 3 eV is 17% above theirs."}, "in_ωB97M-V": {"dipole_moment_D": 2.03, "mean_polarisability_Å³": 14.5}, "atoms_in_ωB97X-D3(BJ)_Å": "Se 0.000 0.000 0.000; C -2.609 1.123 -0.187; N -1.177 1.379 -0.156; H -3.134 1.984 -0.633; H -2.798 0.244 -0.821; H -3.051 0.927 0.807; H -0.919 2.182 0.400; C 1.450 0.677 2.834; C 0.038 0.112 2.811; N -0.234 -0.741 1.655; C -1.431 -1.554 1.829; H 1.619 1.233 3.770; H 2.190 -0.136 2.771; H 1.629 1.360 1.991; H -0.706 0.935 2.880; H -0.117 -0.512 3.708; H -1.614 -2.141 0.919; H -1.282 -2.252 2.671; H -2.336 -0.952 2.046", "run_times": ["ωB97X-D3(BJ) relaxations of a neutral species, with its vibrations, and its single points in four functionals and with spin–orbit coupling, and its ions at that structure, its Hartree–Fock orbitals and its dipole in small fields, in PySCF (19 atoms): 1,007 s on 8 vCPUs (AMD EPYC).", "ωB97X-D3(BJ) single points of a neutral and its cation, with the neutral's Hartree–Fock orbitals and G0W0 levels, in PySCF (19 atoms): 193 s on 8 vCPUs (AMD EPYC)."]}